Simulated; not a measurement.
{"formula": "Mg2AgSn", "space_group": "P4/mmm", "property": "surface energy and work function", "of": {"face": "(0 0 1)", "terminations": ["Sn, with Mg at 2.16 Å beneath it as cut", "Mg, with Ag at 1.64 Å beneath it as cut"]}, "method": {"name": "r²SCAN on a slab", "program": "dft", "known_error": "In our r²SCAN tests, work functions were 0.2 eV too low on average and up to 0.7 (37 faces of 16 crystals), and five elements' mean surface energies within 21% of measurement; compounds' are untested."}, "notes": ["The surface stress is rough: in our test on one face of a metal, it went from 0.8 to 1.9 N/m with the mesh and the thickness.", "The cut breaks 36.4 Mg–Sn (3.19 Å) bonds per nm², for the two new faces together.", "The slab's two sides differ, so its energy and stress are their means, and any pair of numbers is in the order of the terminations.", "The slab is bare and stoichiometric. A learned potential (PET-OMat) chose its cut and starting positions, from which r²SCAN relaxed it, with its middle held. A reconstruction may have been missed, and no other thickness was tried.", "The values leave out spin–orbit coupling."], "caution": "The crystal's structure or ground state is in some doubt; see the notes after the results.", "values": {"mean_surface_energy_J_per_m2": 0.57, "work_function_eV": [4.29, 3.19], "mean_tensile_surface_stress_averaged_over_directions_N_per_m": 0.3, "outer_atoms_move_out_from_slab_middle_A": [{"Sn": -0.19}, {"Mg": -0.04}]}, "structure": {"cell": {"a": 3.314, "c": 7.595}, "sites": [["Mg", "2g", 0, 0, 0.2158], ["Ag", "1c", 0.5, 0.5, 0], ["Sn", "1d", 0.5, 0.5, 0.5]], "relaxed_in": "r²SCAN", "starting_structure": "a calculated one from the Alexandria database", "slab": {"atoms": 8, "thickness_A": 15.2, "surface_cell": {"a": 3.31, "b": 3.31, "gamma": 90.0}}}, "ground_state": {"method": "r²SCAN", "program": "dft", "energy_above_hull_meV_per_atom": 91, "magnetic_order": "none"}, "notes_on_the_results": {"notes": ["Another cut of this face gives 0.54 J/m².", "The remaining notes are on the crystal's structure and ground state.", "Learned potentials relaxed some other structures of this formula and put them higher, and DFT didn't calculate them, so one may still be lower."]}, "run_times": {"this_property": ["The learned potential PET-OMat, first guess at the structure, which DFT may not use (4 atoms): 6 s on 4 vCPUs (AMD EPYC).", "The learned potential PET-OMat, screening and relaxations of candidate slabs, 3 runs (at most 112 atoms): from 21 s (1 face) to 3.0 min (14 faces) on 16 vCPUs, summing to 4.1 min.", "r²SCAN relaxation in a fixed cell, 4 runs (cell with vacuum): from 21 s (16 atoms, 66 k-points, 5 steps) to 92 s (28 atoms, 44 k-points, 8 steps) on 16 vCPUs, summing to 2.8 min.", "r²SCAN relaxation in a fixed cell (8 atoms, 121 k-points, cell with vacuum, 4 steps): 18 s on 4 vCPUs (Intel Xeon).", "r²SCAN single point, 5 runs: from 19 s (8 atoms, 1,377 k-points) to 65 s (28 atoms, 102 k-points, cell with vacuum) on 16 vCPUs (Intel Xeon), summing to 3.1 min.", "r²SCAN single point, 4 runs: from 16 s (4 atoms, 2,601 k-points) to 40 s (4 atoms, 2,652 k-points) on 4 vCPUs (Intel Xeon), summing to 1.9 min.", "Together these used 2.8 vCPU-hours.", "These runs were for 5 cuts of its faces together."]}}